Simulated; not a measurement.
{"formula": "Ba2NpTaO6", "space_group": "C2/m", "property": "band gap", "method": {"name": "HSE06, without phonons or spin–orbit coupling", "program": "dft", "known_error": "We have no test on such magnets, and in our tests on four magnetic dioxides of actinides HSE06 missed the measured gap by 0.3 eV on average."}, "notes": ["Whether the gap is direct is judged in the zone of the magnetic cell, which is twice as large as the crystal's primitive cell and folds its bands.", "HSE06 with spin–orbit coupling isn't set up here for magnets.", "Spin–orbit coupling, which is left out, splits a partly filled f shell, and may change this gap markedly.", "The remaining notes are on the crystal's structure and ground state.", "A partly filled 5f shell has several states in r²SCAN, and a calculation can end in one that is up to 0.1 eV per atom above the lowest, with another gap and another ranking of the magnetic orders.", "The ground state's moments on neptunium are the spins alone, without the orbital moments that spin–orbit coupling brings. The real moments on neptunium, and their order, may be quite different, or they may vanish.", "r²SCAN puts the filled 5f levels of neptunium too high and the empty ones too low, so the real gap may be much wider than r²SCAN's, as it was by 1.5 to 2 eV in our tests of three dioxides.", "The ground state's two gaps alone don't show whether spin–orbit coupling has inverted the bands.", "r²SCAN can choose the wrong magnetic order, or give one to a crystal that really has none."], "values": {"band_gap_eV": 1.61, "gap_type": "direct", "least_direct_gap_eV": 1.61, "band_gap_with_spin_orbit_eV": null}, "structure": {"cell": {"a": 10.465, "b": 6.036, "c": 6.114, "beta": 124.97}, "sites": [["Ba", "4i", 0.2472, 0, 0.7394], ["Np", "2a", 0, 0, 0], ["Ta", "2d", 0, 0.5, 0.5], ["O", "4i", 0.2703, 0, 0.2106], ["O", "8j", 0.0341, 0.266, 0.3058]], "relaxed_in": "r²SCAN", "starting_structure": "a calculated one from the Open Quantum Materials Database"}, "ground_state": {"method": "r²SCAN", "program": "dft", "energy_above_hull_meV_per_atom": 2, "band_gap_eV": 0.61, "band_gap_with_spin_orbit_eV": 0.37, "magnetic_order": "antiferromagnetic"}, "notes_on_the_results": {"notes": ["The remaining notes are on the crystal's structure and ground state.", "The crystal's relaxation began in space group P-1 with 10 atoms in the primitive cell, and ended within 0.03 Å of the higher symmetry of space group C2/m."]}, "run_times": {"this_property": ["HSE06 single point with band energies (20 atoms, 24 k-points, bands at 8 k-points, spin-polarised): 19 min on 16 vCPUs (Intel Xeon).", "PBEsol+U single point, 2 runs (20 atoms, 12 k-points, spin-polarised): 30 to 73 s each on 4 vCPUs (Intel Xeon).", "PBEsol+U search for the lowest filling of the orbitals (20 atoms, 12 k-points, spin-polarised, light settings): 92 s on 4 vCPUs (Intel Xeon).", "HSE06 single point with band energies, with its SCF unconverged, 2 runs (20 atoms, 24 k-points, bands at 8 k-points, spin-polarised): 4.6 to 10 min each on 16 vCPUs (Intel Xeon).", "Together these used 9.3 vCPU-hours."]}}